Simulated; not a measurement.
{"formula": "La2NiPt3In2", "space_group": "P3m1", "property": "orbital make-up of the electronic states", "method": {"name": "r²SCAN, with Löwdin's projections of the states", "program": "our DFT code", "known_error": "In our tests on 61 crystals, our DFT code and VASP agreed within 0.05 eV on a centre and 1 point on a share nine times in ten, but another choice of orbitals often changes a share by 10 to 60% of itself, and typically moves a centre by 0.1 eV, or by 0.3 for an early metal's d and 0.7 for a metal's p."}, "notes": ["Our DFT code projects the states on free atoms' orbitals, made orthogonal by Löwdin's method, and our own script averages over energy, so counts and shares are approximate.", "A shell's centre is the mean energy of the middle 80% of its filled states, over all its element's atoms, and its marks are the means around their 10% and 90% points. Its count includes its share of the bonds, so a formally empty shell has one too.", "Energies are from the Fermi level, and states are counted down to −12 eV, or −17 for La 5d, In 5s and In 5p. A shell may have gaps between its marks, so its centre is a mean and needn't be a level. Weight in a distant band can pull a mark far out, and the centre too.", "Densities of states are of both spins, and are converged to about 5%, except beside narrow peaks and in dips. Those at the Fermi level are averaged over about 0.1 eV, so beside a steep edge they take in its tail.", "The rest of the states lies in shells that aren't named, such as most elements' outer s, or in no orbital, as between the atoms. Most metals' empty p shells aren't projected on, so their neighbours' counts and shares take in part of that weight.", "The d shell of La is wide enough to take in part of the neighbours' states, so its weight in the filled states and at the Fermi level can be too high.", "The f shell of La is empty in the free atom, so its count is mixed in from other states, and its weight in the filled states and at the Fermi level depends much on the projection.", "These states are calculated without spin–orbit coupling, which would split In 5p and Pt 5d."], "structure": {"cell": {"a": 4.59, "c": 9.545}, "sites": [["La", "1a", 0, 0, 0], ["La", "1b", "1/3", "2/3", 0.502], ["Ni", "1a", 0, 0, 0.2995], ["Pt", "1a", 0, 0, 0.6649], ["Pt", "1b", "1/3", "2/3", 0.1895], ["Pt", "1b", "1/3", "2/3", 0.8296], ["In", "1c", "2/3", "1/3", 0.2564], ["In", "1c", "2/3", "1/3", 0.7493]], "relaxed_in": "r²SCAN", "starting_structure": "a calculated one from the Open Quantum Materials Database"}, "values": {"filled_shells": {"La 5d": {"electrons_per_atom": 2.1, "centre_eV": -2.75, "lower_mark_eV": -6.0, "upper_mark_eV": -0.5}, "La 4f": {"electrons_per_atom": 0.2, "centre_eV": -2.21, "lower_mark_eV": -4.3, "upper_mark_eV": -0.4}, "Ni 3d": {"electrons_per_atom": 8.9, "centre_eV": -1.39, "lower_mark_eV": -2.6, "upper_mark_eV": -0.9}, "Pt 5d": {"electrons_per_atom": 9.0, "centre_eV": -3.26, "lower_mark_eV": -4.6, "upper_mark_eV": -1.9}, "In 5s": {"electrons_per_atom": 1.2, "centre_eV": -6.32, "lower_mark_eV": -7.9, "upper_mark_eV": -1.7}, "In 5p": {"electrons_per_atom": 2.1, "centre_eV": -3.18, "lower_mark_eV": -5.7, "upper_mark_eV": -0.5}}, "states_at_the_fermi_level_per_eV_per_atom": 0.49, "mean_states_per_eV_per_atom_in_ranges_from_the_fermi_level": {"−1.5 to 0 eV": 0.9, "−0.3 to 0 eV": 0.43, "0 to 0.3 eV": 0.53, "0 to 1.5 eV": 0.59}, "shares_at_the_fermi_level_percent": {"In 5p": 29, "La 5d": 26, "Pt 5d": 12, "Ni 3d": 11, "La 4f": 4, "In 5s": 2, "the rest": 15}, "states_at_the_fermi_level_per_eV_per_atom_of_its_element": {"La 5d": 0.51, "La 4f": 0.076, "Ni 3d": 0.42, "Pt 5d": 0.16, "In 5s": 0.046, "In 5p": 0.58}}, "ground_state": {"method": "r²SCAN", "program": "our DFT code", "energy_above_hull_meV_per_atom": 76, "magnetic_order": "none"}, "notes_on_the_results": {"notes": ["Within 1.5 eV of the Fermi level the density of states, per eV and atom and averaged over about 0.1 eV, is highest (2.43) at −1.20 eV. It stays above half of that from −1.38 to −1.02 eV. Within 1.5 eV of the Fermi level it is lowest (0.33) at the upper end of that range."]}, "run_times": {"this_property": ["Our DFT code, r²SCAN single point with density of states (8 atoms, 324 k-points, 2,023-point k-mesh for the density of states): 31 s on 16 vCPUs (AMD EPYC)."]}}